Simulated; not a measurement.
{"what": "Modifying a surface, as before an etch: added HBr, on bare Ge(100), with buckled dimers (p(2×2))", "coverage": "2 HBr molecules in the cell, which is 1.6 per nm², or 1/4 for each (1×1) cell of the unreconstructed face", "series": "The coverage changes, through 1, 2, 4, 6 and 8 in the cell.", "method": "Plane-wave PAW DFT in our DFT code, with a smooth cutoff centred on 570 eV, a Γ-centred 3×3 mesh, a dipole correction, and Gaussian smearing of 0.02 eV, extrapolated to zero. Slabs and gases were relaxed in r²SCAN+rVV10. RPBE, rev-vdW-DF2 and HSE06 are single points on the r²SCAN+rVV10 structures and lattice, and of those only rev-vdW-DF2 has dispersion. The cell keeps the untreated lattice, so a modified layer can be strained. Energies have no zero-point, thermal or spin–orbit terms, and none is a barrier. Each slab's energy had a search for lower electronic states, spin-polarised ones included (a lighter one in HSE06). Each gas is the lowest of a few shapes, in each functional's own lowest spin, which needn't be the measured ground state.", "starting_surface": "Ge₅₆H₁₆, over 128.0 Å². The slab was cut from the bulk crystal, with 7 atomic layers and an H-capped back. The lowest 2 layers and their H are held. The p(2×2) buckling stands in for the real face's closely related c(4×2).", "search": "Basin hopping with short anneals, on the learned potentials PET-MAD-XS and PET-MAD-S (1.6), which have no spin, tried 5,331 structures, with the added atoms on the surface, in its bonds and beneath it. The lowest structures on like materials and with other added elements were also tried here, first on a learned potential. The structure shown was missed by this coverage's own search, and made from the lowest on a material with other elements of the same groups. The surface's own atoms could move, but none was added or lost. A structure didn't count if a molecule had come off (but for a hydride that hydrogen bonds hold), if two like added atoms had bonded, if one lay among the held atoms, or if it stood over 6 Å above the starting top. DFT calculated 17 of them and relaxed 13, with PET-MAD-S choosing the optimiser's steps. The lowest in this cell needn't be the real surface's form, nor one that it can reach.", "known_errors": "This kind's check against measurements passed for structures, and missed for energies and levels. In r²SCAN+rVV10, 25 bond lengths of adatoms on metals, Si and Ge were off by a mean 1.3% (0.03 Å), and the commonest site was right in all 30 layers, though for I on Ni(100) the lowest structure was a rebuilt one, and not the measured overlayer. It overbound H, O, Cl and I on metals by a mean 12% of the bond to the free atom (0.41 eV in 14 cases, against a mark of 8%), and by 28% in the four with a halogen. On those 14, rev-vdW-DF2 erred by 12% and RPBE by 5%. They take the lowest calculated coverage, which can be below the measured one. In r²SCAN+rVV10, eight changes of a work function, ionisation energy or electron affinity were off by a mean 38% (0.51 eV, against a mark of 25%), and 11 of 12 measured signs were right. The largest error was 87% (2.6 eV), for O on diamond, where the search found a rebuilt layer that the real surface needn't have. No binding energy was checked on a semiconductor. Against nine measured enthalpies of reactions among main-group gases, the bare electronic energies were off by a mean 2% (0.16 eV) in r²SCAN+rVV10, 8% in RPBE, 5% in rev-vdW-DF2 and 2% in HSE06. Against four of tungsten's fluorides, which also lack spin–orbit coupling, r²SCAN+rVV10 overbound by a mean 7% (0.9 eV). Removal energies haven't been checked against measurements, and aren't etch rates. They can jump by several eV between coverages, with how well the hole heals. Of about 1,600 whose remaining atoms another calculation also reached, a fifth were over 10% lower with the rest in its lowest known form. RPBE's removal energies can be far below the others'. In one test each on Si, TiN and HfO₂, relaxing the slabs in RPBE at its own volume raised them by 1, 5 and 19% (up to 0.65 eV), which closed under a fifth of that difference. A second search, twice as hard and from another seed, ended over 0.05 eV a cell above or below the first in 3 of 78 plain overlayers, and in 33 of 76 rebuilt layers. Those 33 differed by a median 3% of the mean reaction energy (0.04 eV), and four by over 10%. On the same structures and one k-point, VASP differed from our DFT code by a mean 0.7% in both 173 reaction energies (0.01 eV) and 100 removal energies (0.03 eV).", "lowest_structure_in_r²SCAN+rVV10": "The added atoms lie on the surface, and break none of its back bonds. Still whole: 0 of the 2 HBr.", "reaction_energies_eV (negative is downhill)": [{"reaction": "HBr(g) → HBr(surface, split or whole)", "mean_from_the_starting_surface": {"r²SCAN+rVV10": -2.16, "RPBE": -1.47, "rev-vdW-DF2": -1.79, "HSE06": -1.94}, "methods_on_its_sign": "they agree", "mean_from_1_to_2_in_the_cell": {"r²SCAN+rVV10": -2.19, "RPBE": -1.5, "rev-vdW-DF2": -1.81, "HSE06": -1.97}}], "taking_off_an_atom": {"about": "The energy to take one atom of the surface into the gas, alone or with ligands from within 5 Å. PET-MAD-S ranked up to 12 unlike atoms that have enough within that reach, mostly with only their own and the nearest others, and DFT relaxed what the easiest of those left behind. That had no further search, so each value is an upper bound on its reaction's energy in this cell. A lone atom was taken from a modified site. Bonds and moves are net changes, since a like atom can drop into the hole. Only these products were tried.", "from_this_surface": [{"leaves_as": "GeBr(g)", "its_unpaired_electrons_in_r²SCAN+rVV10": 1, "energy_eV": {"r²SCAN+rVV10": 4.64, "RPBE": 3.35, "rev-vdW-DF2": 3.93, "HSE06": 4.36}, "methods_on_the_sign": "they agree", "bonds_cut": {"Ge–Ge": 3, "Ge–Br": 1}, "its_ligands": "It had none of its 1 ligand, and took 1 from other atoms.", "atoms_tried": 5, "largest_move_of_the_rest_Å": 0.51, "doubts": ["Some of these results are doubtful; see the notes after them."], "notes_on_the_results": {"doubts": ["It has little or no gap in r²SCAN+rVV10, and the mesh was chosen for a slab with one."]}}, {"leaves_as": "GeBr₂(g)", "its_unpaired_electrons_in_r²SCAN+rVV10": 0, "energy_eV": {"r²SCAN+rVV10": 4.12, "RPBE": 2.68, "rev-vdW-DF2": 3.26, "HSE06": 3.82}, "methods_on_the_sign": "they agree", "bonds_cut": {"Ge–Ge": 3, "Ge–Br": 2}, "its_ligands": "It had none of its 2 ligands, and took 2 from other atoms.", "atoms_tried": 2, "largest_move_of_the_rest_Å": 0.84, "with_the_rest_in_its_lowest_known_form": {"about": "Another calculation reached a lower structure of the remaining atoms, by taking GeH₂ off the surface with added H (4 in the cell), in another structure of that surface. Getting there from this one may take several hops, which weren't calculated.", "energy_eV": {"r²SCAN+rVV10": 4.0, "RPBE": 2.47, "rev-vdW-DF2": 3.15, "HSE06": 3.58}}}], "from_the_starting_surface": [{"leaves_as": "Ge(g)", "its_unpaired_electrons_in_r²SCAN+rVV10": 2, "energy_eV": {"r²SCAN+rVV10": 5.17, "RPBE": 4.04, "rev-vdW-DF2": 4.58, "HSE06": 4.93}, "methods_on_the_sign": "they agree", "bonds_cut": {"Ge–Ge": 3}, "atoms_tried": 4, "largest_move_of_the_rest_Å": 0.74}]}, "the_modified_layer": {"about": "All in r²SCAN+rVV10, as means over each group. For the surface's own atoms, two numbers are the values before and after the modification. Bonds are judged by distance. A back bond joins two of the starting surface's atoms, other than H and terminal groups, and counts as broken once it's 25% longer or another atom has gone into it. ICOHP (more negative for a stronger covalent bond, and not a bond energy) and the bond order ICOBI come from our DFT code's own, still provisional projection, and compare only between bonds of the same elements. Bader's charges are left out where their basins are in doubt. Löwdin's depend on the projection, and show only trends.", "added_atoms": [{"atoms": "2 Br, bonded to 1 Ge", "height_over_those_Å": 2.2, "Bader_charge_e": -0.48, "Löwdin_charge_e": -0.21, "Br–Ge": {"length_Å": 2.343, "ICOHP_eV": -5.5, "ICOBI": 0.88}}, {"atoms": "2 H, bonded to 1 Ge", "height_over_those_Å": 1.44, "Bader_charge_e": -0.28, "Löwdin_charge_e": 0.0, "H–Ge": {"length_Å": 1.533, "ICOHP_eV": -6.08, "ICOBI": 0.93}}], "lowest_and_highest_added_atom_over_the_starting_top_Å": [1.05, 1.71], "mean_distance_to_the_nearest_like_added_atom_Å": {"H": 5.32, "Br": 5.57}, "the_surface's_atoms": [{"atoms": "2 Ge, bonded to 1 Br of the added atoms", "rise_Å": -0.48, "Bader_charge_e": [0.1, 0.37], "change_of_Löwdin_charge_e": 0.33, "back_bonds_an_atom": {"before": 3.0, "kept": 3.0}, "kept_back_bonds": {"to": "Ge", "length_Å": [2.528, 2.473], "ICOHP_eV": [-4.59, -4.98], "ICOBI": [0.875, 0.856]}}, {"atoms": "2 Ge, bonded to 1 H of the added atoms", "rise_Å": 0.43, "Bader_charge_e": [0.03, 0.34], "change_of_Löwdin_charge_e": -0.09, "back_bonds_an_atom": {"before": 3.0, "kept": 3.0}, "kept_back_bonds": {"to": "Ge", "length_Å": [2.471, 2.47], "ICOHP_eV": [-5.13, -5.02], "ICOBI": [0.932, 0.878]}}], "broken_back_bonds_in_the_cell": 0}, "levels_eV": {"about": "The edges are the highest filled and lowest empty levels on the mesh, from the vacuum over the top face. The whole slab's are often states of its untreated back, so the upper half's take only levels with a third or more of their weight above about the starting slab's middle, and can jump by 1 eV or more as a level crosses that share. They are a thin slab's, which may be surface states, and aren't the bulk's ionisation energy or electron affinity.", "edges": {"r²SCAN+rVV10": {"before": {"whole_slab": [-4.97, -4.65], "upper_half": [-4.97, -4.65]}, "after": {"whole_slab": [-5.45, -4.73], "upper_half": [-5.45, -4.73]}}, "HSE06": {"before": {"whole_slab": [-5.07, -4.41], "upper_half": [-5.07, -4.41]}, "after": {"whole_slab": [-5.6, -4.52], "upper_half": [-5.6, -4.52]}}}, "rise_of_the_vacuum_level_over_the_held_atoms'_potential": {"r²SCAN+rVV10": 0.42, "RPBE": 0.46, "rev-vdW-DF2": 0.46, "HSE06": 0.47}}, "other_structures": {"others_that_r²SCAN+rVV10_relaxed_to_within_0.01_to_0.2_eV_a_cell": 2}, "structure": {"about": "Relaxed in r²SCAN+rVV10, in Cartesian Å, and without its 48 deepest atoms.", "cell": [[11.313, 0.0, 0.0], [0.0, 11.313, 0.0], [0.0, 0.0, 29.0]], "added": ["Br 2.91 8.44 13.39", "Br 2.74 2.87 13.39", "H 0.18 11.13 12.73", "H 5.48 0.19 12.73"], "others": ["Ge 10.94 6.08 11.72", "Ge 6.04 5.24 11.71", "Ge 0.55 10.77 11.28", "Ge 5.11 0.54 11.28", "Ge 2.30 8.98 11.19", "Ge 3.36 2.34 11.19", "Ge 7.79 3.61 10.90", "Ge 9.19 7.71 10.90", "Ge 9.95 4.40 10.10", "Ge 7.02 6.91 10.10", "Ge 1.25 7.06 10.06", "Ge 4.41 4.25 10.06", "Ge 9.98 9.84 10.02", "Ge 6.99 1.47 10.02", "Ge 4.18 9.99 10.00", "Ge 1.47 1.33 10.00", "Ge 2.83 5.66 8.75", "Ge 5.67 8.48 8.72", "Ge 11.30 2.84 8.72", "Ge 8.49 0.00 8.69", "Ge 8.48 5.66 8.50", "Ge 0.02 8.46 8.46", "Ge 5.63 2.85 8.46", "Ge 2.83 11.31 8.45"]}, "run_times": ["r²SCAN+rVV10 relaxation of the starting surface in our DFT code, with other functionals' single points (72 atoms): 644 s on 16 vCPUs (AMD EPYC).", "r²SCAN+rVV10 relaxations of a gas in our DFT code, with other functionals' single points, 4 runs (1 to 3 atoms): 320 to 864 s each on 8 vCPUs (AMD EPYC, Intel Xeon).", "r²SCAN+rVV10 relaxations with the treatment undone, in our DFT code (72 atoms): 893 s on 16 vCPUs (AMD EPYC 9755).", "r²SCAN+rVV10 relaxations of the surfaces that products leave behind, in our DFT code, with other functionals' single points, 3 runs (71 to 74 atoms): 2,861 to 5,927 s each on 16 vCPUs (AMD EPYC, Intel Xeon).", "HSE06 single points in our DFT code, from r²SCAN+rVV10's states (71 atoms): 132 s on one H200.", "basin hopping on the learned potentials PET-MAD-XS and PET-MAD-S (1.6), 2 runs (76 atoms): 642 to 670 s each on 16 vCPUs (AMD EPYC, Intel Xeon).", "r²SCAN+rVV10 relaxations of a coverage's candidates in our DFT code, with other functionals' single points, 2 runs (76 atoms): 1,620 to 3,212 s each on 16 vCPUs (AMD EPYC, AMD EPYC 9755).", "relaxations with a learned potential, and not DFT, 2 runs (76 atoms): 1 s each on one shared H100.", "HSE06 single points in our DFT code, from r²SCAN+rVV10's states, 2 runs (74 to 76 atoms): 61 to 141 s each on one H100."]}